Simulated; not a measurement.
{"formula": "SrLaGaGe", "space_group": "Amm2", "property": "electric field gradients and quadrupole couplings", "method": {"name": "r²SCAN", "program": "dft", "known_error": "In our tests on 74 crystals, 83 quadrupole couplings of various elements lay typically 10% from the measured ones, and within 25% four times in five, though small ones can be far off."}, "notes": ["The gradients are for atoms at rest. Vzz is the tensor's principal value of largest size. A coupling is the size of eQVzz/h, for the isotope's tabulated quadrupole moment Q (Stone, IAEA, INDC(NDS)-0833, 2021)."], "caution": "Some of these results are doubtful; see the notes after them.", "values": {"sites": {"Sr": {"Vzz_1e21_V_per_m2": -2.63, "asymmetry": 0.62, "isotope": "87Sr", "quadrupole_coupling_size_MHz": 19.4, "highest_NQR_line_MHz": 3.13}, "La": {"Vzz_1e21_V_per_m2": 4.21, "asymmetry": 0.3, "isotope": "139La", "quadrupole_coupling_size_MHz": 21.0, "highest_NQR_line_MHz": 4.45}, "Ga": {"Vzz_1e21_V_per_m2": 6.67, "asymmetry": 0.97, "isotope": "69Ga", "quadrupole_coupling_size_MHz": 27.6, "highest_NQR_line_MHz": 15.8}, "Ge": {"Vzz_1e21_V_per_m2": -6.26, "asymmetry": 0.34, "isotope": "73Ge", "quadrupole_coupling_size_MHz": 29.7, "highest_NQR_line_MHz": 4.9}}}, "structure": {"cell": {"a": 4.224, "b": 4.69, "c": 11.498}, "sites": [["Sr", "2a", 0, 0, 0], ["La", "2b", 0.5, 0, 0.2741], ["Ga", "2b", 0.5, 0, 0.5728], ["Ge", "2a", 0, 0, 0.7124]], "relaxed_in": "r²SCAN", "starting_structure": "a calculated one from the Alexandria database"}, "ground_state": {"method": "r²SCAN", "program": "dft", "energy_above_hull_meV_per_atom": 73, "magnetic_order": "none"}, "notes_on_the_results": {"notes": ["By Löwdin's projections, Ga's p orbital along the axis of Vzz holds 0.62 electrons, and the two across it 0.86 each on average. These counts move charge from anions to cations, so they compare only between sites with like neighbours, and to about 0.03 electron. They can explain a change of tens of percent in a gradient, but no smaller one.", "At Sr, La and Ge, a coarser mesh of k-points may change the gradient by up to a quarter, or by 0.04 × 10²¹ V/m² where it is small.", "Where the asymmetry is near 1, Vzz's sign and axis say little."]}, "run_times": {"this_property": ["r²SCAN single point with electric field gradients, 2 runs (4 atoms): 36 s (3,600 k-points) and 75 s (9,000 k-points) on 16 vCPUs (AMD EPYC).", "r²SCAN single point (4 atoms, 1,760 k-points): 50 s on 4 vCPUs (Intel Xeon).", "Together these used 33 vCPU-minutes."]}}